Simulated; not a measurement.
{"material": "amorphous SiO₂/largely crystalline HfO₂ with an oxide layer of 75% Tb and 25% Mg", "family": "dipole layers between amorphous silica and largely crystalline hafnia", "design": {"dopant": "Tb", "codopant": "Mg", "share": 25}, "added_cations_1e14_per_cm2": {"Mg": 1.81, "Tb": 5.44}, "method": "Learned potentials made this structure. NEP89 quenched the two films, and PET-MAD relaxed them, and then, with every mass set to 25 u, melted the middle of the stack at 5000 K, held it at 3200 K for 4.5 ps, cooled it to 1400 K in 9 ps and then to 100 K, and relaxed it. r²SCAN in our DFT code at 500 eV (PAW, Γ point, dipole correction) then relaxed it for up to 12 steps, towards 0.12 eV/Å. Atoms tagged 0 stayed where the potentials put them, and those tagged 2 moved as one body. The undoped stacks' and crystalline oxides' values were calculated beforehand in our DFT code, with the same PAW files. A threshold shift is the vacuum step of a blank, which is the same stack with a layer of HfO₂, less this stack's. The learned potential is poor for open 4f shells, so it melted Y in place of Tb, and only the DFT relaxation tells the two apart. There Tb is trivalent, with its 4f electrons held in the core, so their levels are left out of the gap.", "check_against_measurements": "This method missed its check: for six elements, differences between mean shifts were 0.32 V off, where 0.25 was allowed and predicting no change gives 0.44. That supports a large change's direction, and not its size. The other quantities are unchecked. No measured shift was compared for Tb.", "limits": "There is no silicon channel, gate metal or fixed charge, and the layer was put at the interface by hand. The potentials have no explicit long-range electrostatics. PET-MAD's energies favour large dipoles more than r²SCAN's do, so it probably exaggerates differences between layers. The slab's free faces can set its gap. The melt's height is fixed by an assumed volume for each oxide, which the added thickness mostly repeats.", "note": "This is one small glass. Its step scatters from glass to glass by 0.6 to 1.2 V, depending on the layer, so only the mean of many is a prediction. A state's shares are as our DFT code divides it among the atoms, and another division would give other shares.", "caution": "Some of these results are doubtful; see the notes after them.", "zero_of_the_shifts": "The blank only adds HfO₂ to HfO₂, which should shift nothing, yet its vacuum step lies 0.26 ± 0.05 V from that of the stack with no layer, for an unknown cause. So the zero of these shifts is unsure by about that much, and those from the blank were mostly more negative than the measured ones.", "threshold_shift_of_all_cells_V": {"mean": -0.389, "standard_error": 0.071, "cells": 128, "mean_from_the_stack_with_no_layer": -0.124}, "r2SCAN": {"vacuum_step_hafnia_less_silica_eV": -1.319, "slab_gap_eV": 4.061, "highest_filled_state_shares": {"O": 0.95, "Si": 0.02, "Hf": 0.02, "Tb": 0.01, "Mg": 0.01}, "lowest_empty_state_shares": {"O": 0.41, "Si": 0.0, "Hf": 0.54, "Tb": 0.04, "Mg": 0.0}, "threshold_shift_V": 0.042, "largest_force_left_eV_per_angstrom": 0.103, "dopants": {"Mg": {"effective_coordination_number": 4.6, "oxygen_bond_angstrom": 2.042, "share_of_its_oxygens_on_Si": 0.7, "share_of_its_oxygens_on_Hf": 0.4}, "Tb": {"effective_coordination_number": 4.96, "oxygen_bond_angstrom": 2.25, "share_of_its_oxygens_on_Si": 0.38, "share_of_its_oxygens_on_Hf": 0.69}}, "Si_O_Si_bridges": 41, "oxygens_on_one_Si": 14, "O_O_bonds": 0}, "structure_from_the_learned_potentials": {"cell_angstrom": [10.5, 10.5, 29.0], "elements": "O O O O O O Si O Si Si Si O O O O O Si Si Si O O O O O O Si Si Si O O O Si O O O O Si O O O O Si O O O O Si Si O O Si Si O O Si O O O O O Si Si Si Si O O O Si O O O Si O O Hf O O Hf Hf Hf O O O Hf O O O O Hf O O O Hf O O Hf O O O O Hf O Hf O O Hf O O O O O O Hf Hf Hf O Hf Hf O O O Hf Hf O Hf O O O Hf O Hf O O O O O O O O Hf Hf O O Hf O O Tb O Mg Tb O Tb Mg O O O O Tb Tb Tb O O O", "tags": "0100011001001011101011011001110111101000011011110111000011000001101010102222111211211221221221212221112212222111221111111222111212112121212222111111111111111111111", "positions_angstrom": [[2.609, 7.785, 8.23], [3.805, 9.096, 11.159], [5.663, 5.964, 8.447], [4.306, 8.141, 6.282], [8.296, 1.01, 6.119], [8.294, 0.401, 12.574], [8.19, 4.812, 14.111], [8.242, 5.737, 7.442], [5.286, 4.387, 8.381], [6.912, 7.618, 13.559], [10.488, 8.053, 6.396], [6.395, 3.799, 7.372], [5.445, 8.14, 13.201], [2.153, 3.563, 5.662], [5.502, 3.3, 9.632], [1.351, 9.834, 9.261], [9.753, 4.264, 11.576], [8.825, 5.439, 5.956], [1.277, 8.233, 9.038], [3.838, 4.085, 7.719], [5.127, 0.729, 10.311], [0.034, 7.906, 12.944], [0.274, 1.742, 5.952], [7.567, 1.656, 10.356], [3.02, 8.11, 13.604], [6.728, 1.001, 6.449], [0.624, 3.317, 6.196], [4.029, 7.884, 12.349], [7.854, 6.954, 9.677], [10.114, 0.803, 10.753], [6.477, 1.127, 8.077], [4.865, 9.636, 10.007], [1.587, 5.952, 12.608], [8.424, 9.534, 10.299], [0.403, 0.5, 16.718], [6.797, 8.0, 7.466], [0.833, 3.48, 9.321], [1.538, 8.068, 5.878], [9.853, 0.628, 8.146], [2.889, 5.972, 6.207], [6.051, 10.086, 6.025], [0.517, 6.884, 11.8], [1.392, 1.938, 9.365], [4.785, 4.361, 5.302], [2.1, 0.482, 18.533], [1.918, 4.44, 9.97], [0.761, 10.248, 15.336], [0.433, 0.651, 9.367], [9.567, 6.902, 5.658], [9.855, 3.612, 10.083], [8.541, 0.523, 11.008], [7.56, 8.219, 10.625], [9.976, 4.324, 5.626], [4.895, 9.647, 8.346], [7.15, 6.618, 8.259], [6.222, 2.207, 5.465], [9.87, 5.857, 11.334], [1.146, 7.561, 10.482], [7.487, 4.775, 5.193], [0.604, 3.731, 7.75], [3.409, 4.463, 6.185], [5.507, 8.925, 7.028], [6.265, 3.812, 5.751], [6.163, 1.753, 9.547], [4.131, 6.428, 11.69], [0.049, 7.833, 8.048], [8.464, 4.164, 12.594], [2.859, 7.511, 6.646], [7.831, 7.856, 12.196], [9.984, 9.557, 6.047], [9.548, 5.417, 14.882], [9.77, 0.587, 6.539], [8.85, 3.649, 21.793], [1.857, 8.9, 21.8], [7.1, 10.314, 22.278], [3.6, 1.254, 23.807], [10.45, 5.019, 20.182], [1.211, 2.698, 13.992], [10.297, 4.21, 16.488], [5.352, 2.401, 23.381], [7.562, 8.66, 14.618], [5.566, 2.022, 18.793], [3.605, 8.945, 23.758], [3.849, 1.299, 17.75], [1.423, 5.163, 17.504], [1.853, 6.178, 21.99], [7.103, 6.505, 23.802], [0.132, 10.279, 20.177], [7.102, 5.064, 22.277], [1.852, 3.65, 21.796], [8.725, 4.98, 17.668], [5.355, 3.647, 21.794], [3.601, 10.313, 22.282], [3.653, 5.138, 20.204], [8.852, 8.898, 21.796], [5.044, 3.936, 19.466], [0.103, 6.504, 23.805], [5.35, 0.927, 21.993], [7.102, 1.255, 23.803], [5.639, 7.829, 16.357], [8.924, 3.969, 19.468], [7.173, 7.624, 19.062], [8.851, 2.402, 23.378], [3.603, 3.696, 23.752], [3.354, 7.848, 19.193], [1.854, 7.649, 23.382], [1.852, 0.928, 21.992], [0.101, 1.256, 23.805], [3.604, 6.503, 23.803], [3.33, 3.142, 18.438], [5.47, 10.02, 18.094], [1.788, 0.767, 14.478], [0.102, 10.315, 22.281], [3.602, 5.064, 22.277], [8.943, 8.602, 19.69], [8.568, 1.959, 19.324], [7.166, 0.748, 18.604], [3.186, 4.472, 16.667], [3.224, 6.256, 15.771], [6.046, 8.611, 10.385], [3.782, 2.46, 16.064], [5.353, 7.65, 23.378], [1.852, 2.401, 23.38], [0.101, 8.946, 23.756], [5.247, 8.744, 19.633], [3.808, 10.123, 20.221], [4.123, 10.219, 15.978], [8.852, 0.925, 21.99], [1.981, 9.301, 19.695], [5.35, 8.898, 21.794], [6.152, 9.75, 15.884], [7.011, 4.628, 19.918], [5.353, 6.176, 21.988], [10.433, 2.987, 18.129], [7.1, 8.947, 23.753], [7.382, 0.703, 16.606], [7.102, 3.698, 23.755], [8.914, 9.983, 18.324], [0.099, 3.697, 23.752], [0.102, 5.065, 22.278], [8.853, 7.65, 23.382], [8.853, 6.177, 21.991], [6.071, 0.571, 14.346], [10.444, 1.005, 18.477], [1.609, 4.196, 15.249], [7.116, 6.081, 14.039], [6.782, 6.23, 17.309], [7.51, 3.634, 14.949], [9.107, 9.184, 13.301], [3.019, 4.61, 11.725], [0.369, 7.854, 19.395], [1.753, 6.003, 19.463], [3.667, 8.191, 15.616], [3.092, 2.891, 13.18], [1.422, 8.79, 15.632], [7.054, 9.96, 20.192], [9.858, 10.355, 14.568], [1.351, 6.824, 14.591], [8.144, 1.52, 14.582], [4.031, 1.174, 14.254], [0.442, 3.496, 12.386], [10.053, 2.656, 15.208], [5.077, 4.964, 17.691]]}, "structure_after_r2SCAN": {"cell_angstrom": [10.5, 10.5, 29.0], "elements": "O O O O O O Si O Si Si Si O O O O O Si Si Si O O O O O O Si Si Si O O O Si O O O O Si O O O O Si O O O O Si Si O O Si Si O O Si O O O O O Si Si Si Si O O O Si O O O Si O O Hf O O Hf Hf Hf O O O Hf O O O O Hf O O O Hf O O Hf O O O O Hf O Hf O O Hf O O O O O O Hf Hf Hf O Hf Hf O O O Hf Hf O Hf O O O Hf O Hf O O O O O O O O Hf Hf O O Hf O O Tb O Mg Tb O Tb Mg O O O O Tb Tb Tb O O O", "tags": "0100011001001011101011011001110111101000011011110111000011000001101010102222111211211221221221212221112212222111221111111222111212112121212222111111111111111111111", "positions_angstrom": [[2.609, 7.785, 8.23], [3.875, 9.125, 11.134], [5.663, 5.964, 8.447], [4.306, 8.141, 6.282], [8.296, 1.01, 6.119], [8.385, 0.396, 12.51], [8.322, 4.883, 14.077], [8.242, 5.737, 7.442], [5.286, 4.387, 8.381], [7.041, 7.677, 13.515], [10.488, 8.053, 6.396], [6.395, 3.799, 7.372], [5.574, 8.236, 13.192], [2.153, 3.563, 5.662], [5.525, 3.321, 9.639], [1.378, 9.855, 9.225], [9.852, 4.274, 11.566], [8.825, 5.439, 5.956], [1.282, 8.254, 9.021], [3.838, 4.085, 7.719], [5.132, 0.78, 10.297], [0.167, 7.932, 12.934], [0.274, 1.742, 5.952], [7.6, 1.659, 10.33], [3.141, 8.183, 13.55], [6.728, 1.001, 6.449], [0.624, 3.317, 6.196], [4.164, 7.947, 12.323], [7.857, 6.961, 9.67], [10.174, 0.866, 10.718], [6.477, 1.127, 8.077], [4.916, 9.681, 9.994], [1.742, 5.989, 12.547], [8.551, 9.545, 10.231], [0.608, 0.698, 16.56], [6.797, 8.0, 7.466], [0.891, 3.501, 9.308], [1.538, 8.068, 5.878], [9.853, 0.628, 8.146], [2.889, 5.972, 6.207], [6.051, 10.086, 6.025], [0.617, 6.895, 11.795], [1.452, 1.957, 9.317], [4.785, 4.361, 5.302], [2.3, 0.706, 18.368], [1.97, 4.486, 9.921], [0.95, 10.348, 15.229], [0.477, 0.681, 9.33], [9.567, 6.902, 5.658], [9.917, 3.639, 10.07], [8.611, 0.535, 10.949], [7.648, 8.264, 10.586], [9.976, 4.324, 5.626], [4.895, 9.647, 8.346], [7.15, 6.618, 8.259], [6.222, 2.207, 5.465], [9.946, 5.872, 11.376], [1.182, 7.584, 10.459], [7.487, 4.775, 5.193], [0.604, 3.731, 7.75], [3.409, 4.463, 6.185], [5.507, 8.925, 7.028], [6.265, 3.812, 5.751], [6.19, 1.774, 9.539], [4.331, 6.503, 11.66], [0.049, 7.833, 8.048], [8.575, 4.121, 12.6], [2.859, 7.511, 6.646], [7.947, 7.898, 12.147], [9.984, 9.557, 6.047], [9.7, 5.526, 14.752], [9.77, 0.587, 6.539], [9.071, 3.925, 21.611], [2.078, 9.176, 21.618], [7.321, 10.589, 22.097], [3.821, 1.53, 23.625], [10.668, 5.285, 20.011], [1.406, 2.775, 13.908], [10.512, 4.373, 16.354], [5.573, 2.676, 23.199], [7.727, 8.694, 14.576], [5.782, 2.249, 18.623], [3.826, 9.221, 23.576], [4.068, 1.482, 17.62], [1.624, 5.406, 17.285], [2.074, 6.454, 21.809], [7.324, 6.78, 23.621], [0.353, 10.531, 20.014], [7.323, 5.339, 22.095], [2.074, 3.926, 21.614], [8.973, 5.196, 17.529], [5.576, 3.923, 21.612], [3.822, 10.588, 22.1], [3.882, 5.377, 20.024], [9.073, 9.174, 21.615], [5.258, 4.139, 19.313], [0.324, 6.78, 23.623], [5.571, 1.202, 21.811], [7.323, 1.531, 23.621], [5.784, 7.996, 16.329], [9.145, 4.209, 19.316], [7.392, 7.877, 18.93], [9.072, 2.677, 23.196], [3.824, 3.971, 23.57], [3.586, 8.101, 19.028], [2.075, 7.925, 23.201], [2.073, 1.203, 21.81], [0.322, 1.531, 23.623], [3.825, 6.778, 23.621], [3.524, 3.333, 18.284], [5.681, 10.264, 17.929], [1.973, 0.834, 14.339], [0.323, 10.59, 22.099], [3.823, 5.339, 22.095], [9.166, 8.856, 19.526], [8.764, 2.217, 19.118], [7.384, 0.988, 18.421], [3.415, 4.601, 16.505], [3.489, 6.363, 15.626], [6.153, 8.739, 10.387], [3.999, 2.584, 15.912], [5.574, 7.926, 23.197], [2.073, 2.676, 23.199], [0.322, 9.222, 23.574], [5.468, 8.989, 19.464], [4.03, 10.391, 20.03], [4.302, 10.346, 15.848], [9.073, 1.2, 21.808], [2.2, 9.536, 19.522], [5.571, 9.174, 21.612], [6.33, 9.887, 15.771], [7.22, 4.891, 19.716], [5.574, 6.451, 21.806], [10.694, 3.215, 18.017], [7.32, 9.222, 23.571], [7.598, 0.84, 16.437], [7.323, 3.973, 23.573], [9.139, 10.227, 18.169], [0.32, 3.973, 23.57], [0.323, 5.341, 22.096], [9.074, 7.926, 23.2], [9.074, 6.453, 21.809], [6.27, 0.67, 14.219], [10.67, 1.232, 18.31], [1.822, 4.302, 15.123], [7.224, 6.128, 13.968], [6.998, 6.399, 17.217], [7.681, 3.744, 14.992], [9.254, 9.222, 13.252], [3.203, 4.679, 11.614], [0.592, 8.112, 19.225], [1.976, 6.242, 19.253], [3.849, 8.321, 15.536], [3.265, 2.987, 13.066], [1.601, 8.903, 15.601], [7.272, 10.23, 20.018], [10.047, 10.429, 14.456], [1.533, 6.899, 14.558], [8.352, 1.633, 14.456], [4.217, 1.257, 14.094], [0.57, 3.511, 12.322], [10.253, 2.789, 15.113], [5.296, 5.115, 17.532]]}, "notes_on_the_results": {"known_limit": "Where our DFT code holds a lanthanide's 4f shell in the core, it uses pslibrary's PAW files with an added f projector. That projector was set by agreement with VASP, so a repeat in VASP isn't wholly independent. "}, "run_times": ["melt and quench of 2 cells with the learned potential PET-MAD, 64 runs (163 atoms): 2,876 to 5,284 s each on 4 vCPUs (AMD EPYC, Intel Xeon).", "r²SCAN relaxation in our DFT code, 128 runs (163 atoms): 132 to 1,214 s each on 16 vCPUs (AMD EPYC, Intel Xeon).", "HSE06 single point in our DFT code, 4 runs (163 atoms): 536 to 1,090 s each on 16 vCPUs (AMD EPYC, Intel Xeon)."]}